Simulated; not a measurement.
{"formula": "GeSi", "space_group": "F-43m", "property": "point defect", "of": {"defect": "Cu on Si's site"}, "method": {"name": "r²SCAN supercell at one k-point, searched from several starting structures in PBEsol, corrected for its size, and set against HSE06's band edges, with the energies of the states that are stable or nearly so from a larger supercell of 128 atoms", "program": "VASP 6.6.1, with our DFT code for the band edges and the permittivity, and pydefect 0.10.1 for the correction", "known_error": "Twenty-nine levels of Ti to Cu, nearly all in tetrahedral semiconductors, were 0.2 eV from measured ones on average, but both in gaps of over 3.5 eV were 0.8 too high, and localised holes were up to 0.8 eV too deep; formation energies were 0.5 eV off for Schottky and Frenkel pairs, nearly all in halides, and a like calculation of neutral oxygen vacancies was 0.8 eV off; those tests had no larger supercell. This method failed a later check on 3d metals on a host atom's site, though it would have passed without the cases in Ge. It missed 8 of 35 measured levels, and we allowed at most a fifth. With each missed one put at a band edge, it was off by 19% of the gap on average, and a guess of mid-gap by 23%. That leaves out 10 more, which it hadn't been run for. Of the 19 in hosts other than Ge it missed 1, and was off by 10%, against that guess's 24%."}, "caution": "Some of these results are doubtful; see the notes after them.", "values": {"host_band_gap_eV": 1.1, "stable_charges": [0, -1, -2], "further_charges_may_be_stable": true, "transition_levels": [{"charges": "0/-1", "above_valence_band_eV": 0.38, "below_conduction_band_eV": 0.71, "kind": "hole localised at the defect"}, {"charges": "-1/-2", "above_valence_band_eV": 0.87, "below_conduction_band_eV": 0.23}], "formation_energy_with_fermi_level_at_valence_band_top_eV": {"0": 2.01, "-1": 2.39, "-2": 3.26, "-3": 4.54}, "formation_energy_with_fermi_level_in_mid_gap_eV": 1.84, "growth_for_these_energies": {"favours_the_defect": "most", "chemical_potentials_from_elements_at_0_K_eV": {"Cu": -0.1, "Si": 0.0}, "in_equilibrium_with": ["the phases into which the crystal would decompose, in its place", "elemental Si", "solid Cu₄Si from our own calculations"]}, "unpaired_electrons": {"0": 1, "-1": 0, "-2": 1}}, "structure": {"cell": {"a": 5.545}, "sites": [["Ge", "4a", 0, 0, 0], ["Si", "4c", 0.25, 0.25, 0.25]], "relaxed_in": "r²SCAN", "starting_structure": "a calculated one from the Materials Project"}, "ground_state": {"method": "r²SCAN", "program": "our DFT code", "energy_above_hull_meV_per_atom": 13, "magnetic_order": "none"}, "notes_on_the_results": {"notes": ["Charges from +1 to −3 were calculated, in a supercell of 54 atoms whose images lie 11.8 Å apart. There, at one mean-value k-point, away from Γ, VASP relaxed 14 defect structures with PBEsol, and then, with r²SCAN, the best at each charge that the defect held. A relaxation stops, often at its first step in the second functional, once it is predicted to gain under 4 meV more in the first or 8 meV in the second, and that gain is counted. One that runs out of steps may have up to 50 meV left. The size correction (after Kumagai and Oba) uses a static permittivity of 13.0.", "Aligned by the mean electrostatic potential, HSE06's valence-band top lies 0.20 eV below r²SCAN's, and its conduction-band bottom 0.13 eV above r²SCAN's, whose gap is 0.78 eV with the supercell's settings. Unless it is said below, a deep level stays put while those edges move, so its depth changes by that edge's shift.", "With r²SCAN, VASP also relaxed the states that are stable or nearly so in a larger supercell, of 128 atoms whose images lie 15.7 Å apart, and corrected them likewise. That changed their energies by +0.18 eV at 0, +0.22 eV at 0 with the hole trapped, +0.22 eV at −1, +0.09 eV at −2 and −0.06 eV at −3. The results include those changes, while the structures, the relaxation that follows a capture and any other state's energy are the first cell's. Counting from the valence-band top, the first cell alone gave (0/−1) at 0.38 eV; (−1/−2) at 1.00 eV. A still larger cell might move (−1/−2) and the formation energy by up to as much again, either way.", "At the level (0/−1) the hole is localised on and around one Cu (one with 4 Ge neighbours). Its energy is taken from the orbital that it empties, in the distorted cell with that orbital filled, since r²SCAN would spread it out, and moves with the valence-band top from r²SCAN to HSE06. It isn't known whether the defect can turn positive, since no starting structure put a second hole into the first one's distortion.", "At a charge of −2, with one unpaired electron and 58% of the atoms' spin on one Cu and two Ge, it has 4 Ge at 2.28 to 2.31 Å, where Si had 4 Ge at 2.40 Å. At a charge of −1, it has 4 Ge at 2.28 to 2.35 Å, where Si had 4 Ge at 2.40 Å. At a charge of 0 the defect has the localised hole. 26% of its orbital is on one Cu, with 30% in all on three Ge nearby. The Cu's 4 bonds to Ge, of 2.28 to 2.35 Å, lengthen by between 0.01 and 0.07 Å.", "These energies put the crystal 13 meV per atom above its competing phases of other formulas, which is within the functional's error, so it is taken as level with them, which narrows the chemical potentials' range or fixes them.", "The following capture's numbers are only for information, and aren't settled, since the carrier is loosely trapped, and in GaN such a one's emission came out 0.8 eV too low. At a charge of 0 the defect can capture an electron from the conduction-band bottom, which frees 0.71 eV. The atoms then move, by 2.1 amu^½ Å in mass-weighted distance, and give 0.14 eV to phonons, so the emission peaks at 0.58 eV. By the forces that set off that motion, the phonons' mean energy is 28 meV, and so the Huang–Rhys factor is 4.9. That makes the band 0.15 eV wide at half its height in the cold, and 0.21 eV at 300 K. The two states' parabolas cross 0.60 eV up, which is the classical barrier to capture without light. Any error in HSE06's gap passes into these energies.", "Where Cu has a partly filled d or f shell, its levels are less sure, since r²SCAN misplaces such a shell. That near the conduction-band bottom, and at so high a charge, (−1/−2) may not lie in the gap at all, given the error of the correction for the cell's size.", "These further numbers aren't settled. A state at a charge of +1 isn't counted, since this method can't put a further, loosely held hole on the same footing as the trapped first one. If it is counted, then by r²SCAN's own states, at +1, 0, −1, −2 and −3, without the trapped one, (+1/0) lies 0.06 eV above the valence-band top. A carrier in a wide orbital is counted from its band edge there, and moves with it from r²SCAN to HSE06. The energy of so spread a hole depends on the cell. At its one k-point, the perfect crystal's highest filled level lies 0.18 eV below the valence-band top.", "In GaN, two holes that spread as far over their neighbours as this one still came out about 0.2 eV too deep in the larger supercell. Each charge's spin was chosen at a k-point that splits degenerate levels, and in PBEsol unless another came close there, so a higher one may be the true one. Only the nearest neighbours are listed, so longer bonds may be left out.", "Another form of this crystal is 5 meV per atom lower, so this one may be unstable to a distortion that this supercell can't hold.", "The functionals r²SCAN, HSE06 and DD-RSH-CAM agree that this defect can turn negative (an acceptor level), but not on whether it can also turn positive (a donor level): in r²SCAN it is stable at a charge of 0, −1 and −2; in HSE06 and DD-RSH-CAM at +1, 0, −1 and −2. A level counts here however deep it is, and needn't dope the crystal. In r²SCAN a state at a disputed charge isn't counted, so that difference may not be real. Further charges may be stable in each. Of the levels that can be compared, (0/−1) differs most: r²SCAN, HSE06 and DD-RSH-CAM put it 35%, 39% and 46% of the way up their gaps, and differ by 11% of the gap. These results aren't independent: each hybrid starts from r²SCAN's structures and spins and tries no other charge, and r²SCAN takes HSE06's band edges.", "Across a series of dopants on Si's site in this crystal, r²SCAN, HSE06 and DD-RSH-CAM mostly agree on the trend of the levels that all three give as values. Among 7 dopants, 18 pairs of those levels have the same charges and lie at least 5% of the gap apart in some functional, and all three put 15 of these pairs in the same order. That leaves out any level that one of them doesn't settle, on which they may agree less. On whether a dopant can turn positive, negative, both or neither anywhere in the gap, they agree for 11 of the 14 whose stable charges all three give.", "The remaining notes are on the crystal's structure and ground state.", "At its size, the gap in r²SCAN is typically 20 to 40% too narrow, by our tests, and can be under half the real one."]}, "run_times": {"this_property": ["Our DFT code, r²SCAN single point (2 atoms, 6×6×6 k-mesh): 2 s on 4 vCPUs (AMD EPYC 9R05).", "Our DFT code, HSE06 single point with band energies (2 atoms, 7×7×7 k-mesh, bands at 3 k-points): 6 s on 16 vCPUs (AMD EPYC).", "Our DFT code, r²SCAN single point with band energies (2 atoms, 432 k-points, bands at 4 k-points): 3 s on 4 vCPUs (Intel Xeon 6975P-C).", "Our DFT code, r²SCAN DFPT Γ-point phonons, permittivity and Born charges with their ground state (2 atoms, 7×7×7 k-mesh, 10×10×10 k-mesh for the density and further k-points of its own for the field's response): 12 s on 4 vCPUs (Intel Xeon 6975P-C).", "pydefect, finite-size charge corrections, 26 runs: 2 to 4 s each on 4 vCPUs, summing to 69 s.", "Its runs, timed or not, include those on the perfect crystal, and any on an element, but not those behind its hull of competing phases."]}}